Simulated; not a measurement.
{"formula": "LaHfTaN3", "space_group": "P2_1/m", "property": "plasma frequency and Fermi velocity", "method": {"name": "r²SCAN", "program": "The DFT code and BoltzTraP2 26.3.1", "known_error": "In our tests on 28 metals, its plasma frequencies missed the measured ones by 13% in the median and were mostly too high, most of all in the magnets Fe and FeSn, at 1.7 and 2.6 times the measured."}, "notes": ["BoltzTraP2 interpolated the bands from 363 irreducible k-points. The sums over the Fermi surface are at 300 K, without spin–orbit coupling. The plasma frequency is Drude's, unscreened. All electrons are taken to have one mean free path λ, which isn't calculated. Correlations that make electrons heavier are left out."], "values": {"plasma_frequency_eV": 2.74, "rms_fermi_velocity_1e5_m_per_s": 3.68, "resistivity_times_mean_free_path_1e-16_ohm_m2": 25.2, "lowest_plasma_frequency_eV": 1.96, "highest_plasma_frequency_eV": 3.52, "resistivity_times_mean_free_path_along_best_axis_1e-16_ohm_m2": 15.7, "resistivity_times_mean_free_path_along_worst_axis_1e-16_ohm_m2": 45.2}, "structure": {"cell": {"a": 5.768, "b": 3.3, "c": 8.555, "beta": 103.67}, "sites": [["La", "2e", 0.145, 0.25, 0.1907], ["Hf", "2e", 0.732, 0.25, 0.451], ["Ta", "2e", 0.3784, 0.25, 0.8601], ["N", "2e", 0.0675, 0.25, 0.6518], ["N", "2e", 0.5317, 0.25, 0.6478], ["N", "2e", 0.7332, 0.25, 0.0143]], "relaxed_in": "r²SCAN", "starting_structure": "a calculated one from the Alexandria database"}, "ground_state": {"method": "r²SCAN", "program": "dft", "energy_above_hull_meV_per_atom": 63, "magnetic_order": "none"}, "notes_on_the_results": {"notes": ["The plasma frequency is 3.52 eV along b, 2.49 at 2° from [10−1] and 1.96 at 20° from [101], with a root mean square of 2.74. On their own k-mesh, these sums have 0.28 states per eV and atom at the Fermi level.", "The resistivity times λ is 15.7 × 10⁻¹⁶ Ω m² along b, 29.9 at 4° from [10−1] and 45.2 at 18° from [101], with a harmonic mean of 25.2."]}, "run_times": {"this_property": ["r²SCAN single point with band energies, 3 runs (12 atoms, 294 k-points): from 13 s (bands at 137 k-points) to 20 s (bands at 363 k-points) on 16 vCPUs (AMD EPYC), summing to 51 s.", "BoltzTraP2, band interpolation and Boltzmann transport, 2 runs (12 atoms, 4 bands): 3 s (137 irreducible k-points) and 3 s (363 irreducible k-points) on 4 vCPUs (AMD EPYC).", "Together these used 14 vCPU-minutes."]}}